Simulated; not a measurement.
{"formula": "CdO", "space_group": "Pm-3m", "property": "Seebeck coefficient against doping and temperature", "of": {"carriers": "electrons"}, "method": {"name": "Boltzmann equation at a constant relaxation time, on HSE06's bands with spin–orbit coupling, as our own script fitted them to its levels and r²SCAN's", "program": "The DFT code and BoltzTraP2 26.3.1", "known_error": "In our tests on five undoped semimetals at 300 K, it had the wrong sign in two, and missed the measured coefficients by 8 to 79 μV/K, while it gave another, Fe₂VAl, a false gap of about 1 eV. In later tests with the DFT code on ScAs and WSi₂, whose bands overlap by over 1 eV, it had the right signs, and missed their small coefficients by up to 7 μV/K. Our only test on a doped crystal whose bands overlap by over 0.1 eV in r²SCAN was Cu₃SbSe₄, which is really a semiconductor, and there it missed measured coefficients by up to 370 μV/K."}, "notes": ["Each mass is that of one parabolic band with as many electrons and the same conductivity or Seebeck coefficient. Those are of the electrons alone, and count the undoped crystal's own among them.", "While one sign of carrier conducts, the coefficient depends on how the relaxation time changes with energy, and not on its length. The second set of values has scattering in proportion to the density of states, which in doped crystals missed measurements by more, nearly always falling short, and sometimes had the wrong sign. Among undoped semimetals it had the measured sign in CoSi, NbP, NbAs, TaAs and ScAs, but on r²SCAN's bands not in Fe₂VAl.", "Doping only moves the Fermi level in the static crystal's bands, which is crude at 10²¹ per cm³. Phonon drag and polarons are left out, and whether the crystal can be so doped or so heated isn't calculated."], "caution": "Some of these results are doubtful; see the notes after them.", "structure": {"cell": {"a": 2.889}, "sites": [["Cd", "1a", 0, 0, 0], ["O", "1b", 0.5, 0.5, 0.5]], "relaxed_in": "r²SCAN", "starting_structure": "a calculated one from the Materials Cloud three-dimensional crystals database, as copied in the data set Massive Atomic Diversity"}, "values": {"net_doping_per_cm3": [1e+18, 1e+19, 1e+20, 1e+21], "seebeck_coefficient_microvolt_per_K": {"300 K": [0, -5, -16, null], "600 K": [-10, -13, -32, null], "900 K": [-16, -19, -39, null]}, "seebeck_coefficient_with_scattering_by_density_of_states_microvolt_per_K": {"300 K": [-65, -55, -3, null], "600 K": [-35, -32, -7, null], "900 K": [-27, -26, -12, null]}, "conductivity_over_relaxation_time_1e18_per_ohm_m_s": {"300 K": [8.5, 8.5, 18, null], "600 K": [12, 12, 18, null], "900 K": [15, 16, 20, null]}, "undoped_seebeck_coefficient_microvolt_per_K": {"300 K": 1, "600 K": -9, "900 K": -16}, "undoped_seebeck_coefficient_with_scattering_by_density_of_states_microvolt_per_K": {"300 K": -66, "600 K": -35, "900 K": -27}, "undoped_conductivity_over_relaxation_time_1e18_per_ohm_m_s": {"300 K": 8.5, "600 K": 12, "900 K": 15}, "undoped_carriers_of_each_sign_per_cm3": {"300 K": 3.4e+19, "600 K": 5.1e+19, "900 K": 7.6e+19}, "fermi_level_above_the_conduction_band_bottom_eV": {"300 K": [0.41, 0.42, 0.7, null], "600 K": [0.5, 0.51, 0.7, null], "900 K": [0.6, 0.61, 0.73, null]}, "conductivity_mass_in_electron_masses": {"300 K": [0.12, 0.12, 0.16, null], "600 K": [0.13, 0.14, 0.16, null], "900 K": [0.15, 0.15, 0.17, null]}, "seebeck_mass_in_electron_masses": {"300 K": [0.093, 0.095, 0.12, null], "600 K": [0.1, 0.1, 0.12, null], "900 K": [0.11, 0.11, 0.12, null]}, "highest_power_factor_over_relaxation_time_1e10_W_per_m_K2_s": {"300 K": 0.52, "600 K": 1.8, "900 K": 3.7}, "doping_at_that_power_factor_per_cm3": {"300 K": 7e+19, "600 K": 1e+20, "900 K": 2e+20}, "seebeck_coefficient_at_that_power_factor_microvolt_per_K": {"300 K": -19, "600 K": -30, "900 K": -38}, "overlap_of_these_bands_eV": 0.38}, "ground_state": {"method": "r²SCAN", "program": "dft", "energy_above_hull_meV_per_atom": 424, "magnetic_order": "none"}, "notes_on_the_results": {"notes": ["The bands are r²SCAN's, corrected by a fit to HSE06's own levels at 68 k-points. Near the edges the fit misses a point that is left out of it by about 5 meV, on average.", "The bands have an overlap of 0.38 eV, against an overlap of 0.96 eV in r²SCAN with spin–orbit coupling. A narrow gap or an overlap can change much with the method, and these results with it.", "Within 0.3 eV of their bottom, the conduction bands have minima at Γ (one valley).", "BoltzTraP2 interpolated the bands from 461 k-points that symmetry leaves distinct, and misses further points in and around the overlap by about 1 meV.", "If the real crystal has a gap, even HSE06 may leave it too narrow or closed, since the structure was relaxed without one, which can move the bonds that set it.", "The undoped crystal's own electrons and holes change the coefficient by 10 μV/K or more up to 10¹⁹ per cm³ at 300 K, up to 10¹⁹ at 600 K and up to 10¹⁹ at 900 K, and the second set's often at heavier doping and lower temperature too. Those values hang on the overlap, and on giving electrons and holes the same relaxation time.", "The undoped values hang on the overlap, and the coefficient above all on the assumption that electrons and holes have the same relaxation time. At 300 K the two sets disagree even in its sign, so the bands alone don't settle it.", "A null Seebeck coefficient at one doping is where the Fermi level would lie over 0.5 eV beyond the overlap, which wasn't calculated.", "The highest power factor is sought among the dopings of 10¹⁷ to 10²¹ per cm³ that give the coefficient the carriers' own sign, and leave the Fermi level within 0.5 eV of the overlap. At 900 K it is still rising at one of those limits. At 300, 600 and 900 K its coefficient is under 100 μV/K in size, so the carriers' own conduction of heat would leave a poor thermoelectric.", "The remaining notes are on the crystal's structure and ground state.", "The crystal lies 424 meV per atom above another structure of this formula, a measured one (COD 9006671) in space group Fm-3m."]}, "run_times": {"this_property": ["r²SCAN+SOC single point with band energies, 7 runs (2 atoms, 2,048 k-points): from 6 s (bands at 20 k-points) to 11 s (bands at 246 k-points) on 4 vCPUs (AMD EPYC), summing to 58 s.", "Gaussian-process model of a hybrid's correction to the bands, 3 runs: 2 to 3 s each on 4 vCPUs (AMD EPYC), summing to 7 s.", "HSE06+SOC single point with band energies, 2 runs (2 atoms, 7×7×7 k-mesh, light settings): 10 s (bands at 28 k-points) and 10 s (bands at 20 k-points) on 16 vCPUs.", "BoltzTraP2, band interpolation and Boltzmann transport (2 atoms, 4 bands, 461 irreducible k-points): 46 s on 4 vCPUs (AMD EPYC).", "BoltzTraP2, band interpolation and search for valleys (2 atoms, 4 bands, 461 irreducible k-points): 46 s on 4 vCPUs (AMD EPYC).", "Together these used 16 vCPU-minutes."]}}